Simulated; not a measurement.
{"formula": "Ag6Ge2O7", "space_group": "P2_1", "property": "a calculation that gave no result", "of": {"calculation": "the study of a defect", "settings": {"put": "vacancy", "on": "O", "light": true}}, "method": {"name": "the study of a defect, for the crystal as relaxed in r²SCAN", "program": "VASP 6.6.1"}, "notes": ["The remaining notes are on the crystal's structure and ground state.", "r²SCAN puts Cu's and Ag's filled d levels too high, so such a compound's gap is typically 0.8 to 1.5 eV too narrow, and can close."], "caution": "The crystal's structure or ground state is in some doubt; see the notes after the results.", "structure": {"cell": {"a": 5.397, "b": 10.104, "c": 15.996, "beta": 90.42}, "sites": [["Ag", "2a", 0.1911, -0.0048, 0.1735], ["Ag", "2a", 0.2026, 0.3278, 0.5734], ["Ag", "2a", 0.2284, 0.2889, 0.0844], ["Ag", "2a", 0.2202, 0.9861, 0.678], ["Ag", "2a", 0.2019, 0.7812, 0.8123], ["Ag", "2a", 0.1977, 0.7715, 0.5511], ["Ag", "2a", 0.2205, 0.4987, 0.4234], ["Ag", "2a", 0.2214, 0.5286, 0.7055], ["Ag", "2a", 0.2418, 0.7828, 0.3479], ["Ag", "2a", 0.2018, 0.7288, 0.0143], ["Ag", "2a", 0.2198, 0.5, 0.1958], ["Ag", "2a", 0.3215, 0.4793, 0.9241], ["Ge", "2a", 0.211, 0.2513, 0.7956], ["Ge", "2a", 0.2554, 0.0344, 0.9351], ["Ge", "2a", 0.2706, 0.0549, 0.4702], ["Ge", "2a", 0.2766, 0.2389, 0.3045], ["O", "2a", -0.0008, 0.1672, 0.7311], ["O", "2a", 0.053, 0.3425, 0.8742], ["O", "2a", 0.0503, 0.7288, 0.6895], ["O", "2a", 0.0545, 0.5501, 0.5427], ["O", "2a", 0.0692, 0.5388, 0.0683], ["O", "2a", 0.3652, 0.1193, 0.5662], ["O", "2a", 0.3778, 0.097, 0.028], ["O", "2a", 0.3569, 0.8695, 0.9236], ["O", "2a", 0.393, 0.1684, 0.2137], ["O", "2a", 0.3714, 0.4056, 0.3119], ["O", "2a", 0.3882, 0.8948, 0.4554], ["O", "2a", 0.3835, 0.1249, 0.8494], ["O", "2a", 0.4093, 0.1563, 0.3917], ["O", "2a", 0.4175, 0.3509, 0.7411]], "relaxed_in": "r²SCAN", "starting_structure": "a measured one from the Crystallography Open Database"}, "ground_state": {"method": "r²SCAN", "program": "our DFT code", "energy_above_hull_meV_per_atom": 17, "magnetic_order": "none"}, "notes_on_the_results": {"notes": ["The permittivity, which a charged cell's correction needs, couldn't be calculated. A run of the perturbation theory didn't finish.", "The remaining notes are on the crystal's structure and ground state.", "The crystal's relaxation moved far from the starting structure."]}, "run_times": {"this_calculation": ["Our DFT code, r²SCAN single point (60 atoms, 12 k-points): 17 s on 16 vCPUs (AMD EPYC).", "Our DFT code, HSE06 single point with band energies (60 atoms, 6 k-points, bands at 1 k-point): 6.0 min on 32 vCPUs (Intel Xeon).", "Our DFT code, r²SCAN single point with band energies (60 atoms, 30 k-points, bands at 4 k-points): 87 s on 16 vCPUs (Intel Xeon).", "Our DFT code, r²SCAN DFPT permittivity and Born charges with their ground state (60 atoms, 18 k-points): 44 min on 16 vCPUs (AMD EPYC).", "Our DFT code, r²SCAN DFPT Γ-point phonons with their ground state, unfinished (60 atoms, 18 k-points): 20 h on 16 vCPUs (Intel Xeon)."]}}